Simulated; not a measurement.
{"formula": "Tl10Hg3Cl16", "space_group": "I4/m", "property": "vacancy", "of": {"defect": "Cl vacancy", "site": ["Cl", "4e", 0, 0, 0.1002], "charge": 0}, "method": {"name": "r²SCAN+rVV10 supercell, relaxed in a fixed cell", "program": "dft", "known_error": "In 25 pure metals the vacancy's energy was 0.3 eV from the measured one on average and up to 1.1 eV off, and five vacancies other than O's in compounds with a gap were 0.2 to 1.1 eV too low; no alloy or metallic compound was checked, and of magnetic compounds only two oxides, whose O vacancies were 0.3 and 0.9 eV too high."}, "notes": ["It is in a supercell of 87 atoms that repeats every 11.7 Å.", "In the compound the chemical potential of Cl is at most its element's, and wherever it is lower, the vacancy costs less by as much.", "Only the neutral defect was calculated, though in a crystal with a gap a charged one may cost less.", "An element's sites are numbered in the order in which the structure lists them.", "The values leave out spin–orbit coupling.", "The remaining notes are on the crystal's structure and ground state.", "Without spin–orbit coupling, the gap in r²SCAN+rVV10 of a halide of Tl or Pb is typically about 10% too narrow."], "structure": {"cell": {"a": 8.306, "c": 23.699}, "sites": [["Tl", "4e", 0, 0, 0.2632], ["Tl", "16i", 0.1326, 0.3363, 0.4105], ["Hg", "2a", 0, 0, 0], ["Hg", "4d", 0, 0.5, 0.25], ["Cl", "4e", 0, 0, 0.1002], ["Cl", "4e", 0, 0, 0.3993], ["Cl", "8h", 0.1512, 0.3257, 0], ["Cl", "16i", 0.173, 0.665, 0.3148]], "relaxed_in": "r²SCAN+rVV10", "starting_structure": "a calculated one from the Materials Project"}, "values": {"formation_energy_with_its_atom_put_in_its_element_eV": 2.51, "the_same_with_no_atom_moved_eV": 2.8, "element_as": "Cl₂ molecules", "change_of_net_moment_muB": 1.0}, "ground_state": {"method": "r²SCAN+rVV10", "program": "dft", "energy_above_hull_meV_per_atom": 9, "magnetic_order": "none"}, "notes_on_the_results": {"notes": ["Of the sites that DFT relaxed, the cheapest is Cl1.", "Relaxing moves the nearest atom, Hg, by 0.34 Å inwards.", "The crystal's gap in r²SCAN+rVV10 is 2.70 eV, and the vacancy leaves 1.0 electrons in it, about 0.8 eV above the valence band, and 1.0 empty states in it, about 1.5 eV above the valence band.", "A learned potential (PET-OMat) gave DFT its first guesses, and found no other low minimum by pushing the atoms around this vacancy. From the undistorted crystal, DFT reached the same energy. Also relaxed: Cl4 from its first guess, 0.02 eV higher (its largest move is Hg's 0.66 Å and its highest filled level lies about 0.7 eV above the valence band); Cl4 from a pushed guess, 0.39 eV higher (its largest move is Hg's 1.44 Å, its shortest new contact is Cl–Hg at 3.05 Å and its highest filled level lies about 1.6 eV above the valence band); Cl3 from a pushed guess, 0.45 eV higher (its largest move is Hg's 0.98 Å, its shortest new contact is Hg–Tl at 3.41 Å and its highest filled level lies about 0.9 eV above the valence band); Cl2, 0.56 eV higher; Cl3 from its first guess, 0.93 eV higher."]}, "run_times": {"this_property": ["The learned potential PET-OMat, relaxations of a supercell with a vacancy (86 atoms, 4 defect positions): 89 s on 16 vCPUs (Intel Xeon).", "r²SCAN+rVV10 relaxation in a fixed cell, 16 runs (3 k-points): from 45 s (86 atoms, 10 steps) to 3.1 min (86 atoms, spin-polarised, 7 steps) on 16 vCPUs, summing to 27 min.", "r²SCAN+rVV10 single point, 27 runs: from 12 s (29 atoms, 9 k-points) to 4.2 min (86 atoms, 12 k-points, spin-polarised) on 16 vCPUs, summing to 30 min.", "Together these used 16 vCPU-hours.", "Its runs, timed or not, include those on the perfect crystal, but not any shared ones behind its element's energy."]}}